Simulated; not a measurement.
{"formula": "La2Ni2In", "space_group": "P4/mbm", "property": "electric field gradients and quadrupole couplings", "method": {"name": "r²SCAN", "program": "our DFT code", "known_error": "In our tests on 74 crystals, 83 quadrupole couplings of various elements lay typically 10% from the measured ones, and within 25% four times in five, though small ones can be far off."}, "notes": ["The gradients are for atoms at rest. Vzz is the tensor's principal value of largest size. A coupling is the size of eQVzz/h, for the isotope's tabulated quadrupole moment Q (Stone, IAEA, INDC(NDS)-0833, 2021).", "Spin–orbit coupling is left out, which can move the gradients at and beside In. In our tests it moved some heavy elements' by next to nothing, and Bi's in Bi₂Se₃ by over half.", "The gradient at Ni is less sure than the known error says. In our repeats of gradients over 0.3 × 10²¹ V/m² that passed our other checks, our DFT code's and VASP's sizes differed by over a quarter at 17 of 48 sites of Ni and 12 of 44 of Ir, against 4% of all others.", "The remaining notes are on the crystal's structure and ground state.", "A real form can lie above another if it is made at high pressure or temperature. DFT can also misrank two forms, as r²SCAN puts rutile above anatase, and hcp Co above bcc."], "caution": "Some of these results are doubtful; see the notes after them.", "values": {"sites": {"La": {"Vzz_1e21_V_per_m2": -3.41, "asymmetry": 0.74, "isotope": "139La", "quadrupole_coupling_size_MHz": 17.0, "highest_NQR_line_MHz": 3.43}, "Ni": {"Vzz_1e21_V_per_m2": 6.07, "asymmetry": 0.05, "isotope": "61Ni", "quadrupole_coupling_size_MHz": 23.8, "highest_NQR_line_MHz": 11.9}, "In": {"Vzz_1e21_V_per_m2": 5.76, "asymmetry": 0.0, "Vzz_axis": "along c", "isotope": "115In", "quadrupole_coupling_size_MHz": 108, "highest_NQR_line_MHz": 17.9}}}, "structure": {"cell": {"a": 7.615, "c": 3.889}, "sites": [["La", "4g", 0.178, 0.678, 0], ["Ni", "4h", 0.3835, 0.8835, 0.5], ["In", "2b", 0, 0, 0.5]], "relaxed_in": "r²SCAN", "starting_structure": "a calculated one from the Materials Project"}, "ground_state": {"method": "r²SCAN", "program": "our DFT code", "energy_above_hull_meV_per_atom": 16, "magnetic_order": "none"}, "notes_on_the_results": {"notes": ["By Löwdin's projections, In's p orbital along the axis of Vzz holds 0.69 electrons, and the two across it 0.80 each on average. These counts move charge from anions to cations, so they compare only between sites with like neighbours, and to about 0.03 electron. In our tests an imbalance of under 0.2 electron followed the gradient poorly.", "At La and Ni, a coarser mesh of k-points may change the gradient by up to a quarter, or by 0.04 × 10²¹ V/m² where it is small.", "The remaining notes are on the crystal's structure and ground state.", "The crystal lies 16 meV per atom above another structure of this formula, one built by analogy with a form of Sm₂Ni₂In, in space group Cmmm."]}, "run_times": {"this_property": ["Our DFT code, r²SCAN single point with electric field gradients (10 atoms, 1,782 k-points): 16 s on 16 vCPUs (AMD EPYC).", "Our DFT code, r²SCAN single point with electric field gradients (10 atoms, 792 k-points): 38 s on 4 vCPUs (AMD EPYC).", "Our DFT code, r²SCAN single point (10 atoms, 400 k-points): 29 s on 4 vCPUs (AMD EPYC).", "Together these used 8.7 vCPU-minutes."]}}